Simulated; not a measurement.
{"series": "Cl atoms in place of O in amorphous In–Zn oxide (In:Zn = 5:1)", "what_changes": "the site, named by the metals about the O that was taken out", "about": "These values are gathered from the members' own records, and the series may have further members that aren't given here. A pair of members is compared in the methods that have both. The methods disagree on it if two put it in opposite orders, each by more than any stated margin, and it's otherwise too close to tell if one is within that margin. Signs are counted likewise. A percentage is null where the mean size is within the margin. Agreement between methods doesn't show that they're right.", "quantities": [{"quantity": "the level (+1/−1) from the conduction edge, in eV", "methods_and_checks": ["Plane-wave PAW DFT in our DFT code, in periodic amorphous cells of about 72 metal atoms that a learned potential quenched and r²SCAN relaxed. r²SCAN found the structures, and the hybrids are single points there. DD-PBE0 has 1/ε∞ of exact exchange, and HISS is a double range-separated hybrid. Each site is an O that was chosen at random, apart from its cell's others. \"HSE06, relaxed\" is no single point, but has each structure converged again in HSE06. At each charge DFT relaxed starting structures about the site. Where a first round of those gave a form of the wanted sort, with an even number of electrons, a learned potential proposed more. The lowest form of that sort was taken, which needn't be the lowest in the cell. Where hops were searched, it then settled, step by step, into any lower minimum that it reaches with its charge kept, either over less than 0.2 eV or, if that minimum is no hop away, by a way no higher than its lowest hop. The film wasn't annealed about it. At +1 it's the ion Cl⁻ at the chosen O's site, or within 2.5 Å of it. At −1, r²SCAN searched for a form that traps two further electrons on metals, of which one lies within 4.2 Å of that site or of the ion. Where there is none, or the level (+1/−1) lies over the conduction edge, it's a shallow donor as far as this search shows, and any such trap is at most metastable. Its starts had the ion at or beside its site, so that form and level are for an ion that has had no time to diffuse away. Parting into a neutral vacancy and a distant ion is often lower, and is estimated apart, where both were calculated. That adds the vacancy's formation energy to that of the added ion that is its cell's lowest in r²SCAN, with no interaction or barrier. Charge 0 wasn't searched, since all three traps of one electron that we tested gave it to the band in a larger cell. A formation energy has the Fermi level at the same method's conduction edge, counts Cl from ½Cl₂ and O from ½O₂ at rest, and has Kumagai and Oba's correction for a charge's images. A level (q/q′) is the Fermi level at which those charges' lowest forms tie. Unless they say otherwise, levels are counted from the same method's conduction edge in the perfect cell, with its atoms at rest, so a positive one is in the band. The valence edge is that cell's highest filled level, and a level under it means that the holes would rather be in the band. Two charges' forms may lie at different places, and what is calculated from both then includes the energy of that move. A site that has no such form, as one that traps nothing, has no value. At 30 sites of ten such defects in three compositions, r²SCAN's search was repeated with up to twice the starts and other random shakes. Of their 55 forms, 51 kept their energy within 0.05 eV. The other four differed by 0.3 to 0.5 eV (20 to 35% of r²SCAN's mean gap), two each way, so a search can miss a lower form. The two that fell were among the five traps beside F or Cl, so the level (+1/−1) may well be too high, there by 0.15 eV. In cells four times as large, relaxed again in r²SCAN at the lower cutoff and with no new search, 55 formation energies moved by 0.13 eV, and 39 levels by 0.12 (root mean squares; both about 9% of that gap). Those of charged added O, of two holes and of two trapped electrons moved by up to 0.5. At the same structures, 16 r²SCAN levels differed in VASP by 0.04 eV, and 47 formation energies by 0.08 (root mean squares; 3 and 6% of that gap). At 15 sites this defect's formation energy at +1 was higher there, by 0.13 eV (9%) on average, for a reason that we haven't traced. From each method's conduction edge, 27 two-electron levels of added O, and of N, F or Cl in an O's place, lay on average 0.60 eV higher in r²SCAN than in the RPA with G₀W₀'s edge, and 0.42 higher in HSE06 (20 and 14% of G₀W₀'s gap). DD-PBE0's and HISS's differed from the RPA's by 2 and 4% of it (root mean squares). No energy or level of this defect in an amorphous film was compared with a measurement, so those and their trends with composition are unchecked. In crystals, the enthalpies of making ZnCl₂, GaCl₃ and InCl₃ from their metals' oxides and Cl₂, with O₂ given off, were compared with measured ones, at 298 K and with r²SCAN's harmonic modes. HSE06's were 0.06 eV off for each Cl (a root mean square; 25% of these small enthalpies), within our bar of 0.2 eV, r²SCAN's 28%, DD-PBE0's 24% and HISS's 9%. HSE06's changes between metals were off by 12% of the measured changes, within our bar of 50%. None has dispersion, which would lower these open crystals, so errors may cancel there. HSE06's gap of amorphous InGaZnO₄ is 21% under measured ones, and DD-PBE0's and HISS's are 8 to 9% over."], "members": [{"member": "cell 1, site 151 (In4Zn)", "note": "One of its forms is shallow in r²SCAN.", "HSE06": 1.15, "DD-PBE0": 0.86, "HISS": 0.83, "HSE06, relaxed": 1.11}, {"member": "cell 2, site 81 (In3)", "note": "r²SCAN found no trap at it."}, {"member": "cell 3, site 164 (In2Zn)", "note": "One of its forms is shallow in r²SCAN.", "HSE06": 1.46, "DD-PBE0": 1.19, "HISS": 1.16, "HSE06, relaxed": 1.38}, {"member": "cell 4, site 76 (In3)", "note": "One of its forms is shallow in r²SCAN.", "HSE06": 1.55, "DD-PBE0": 1.27, "HISS": 1.18, "HSE06, relaxed": 1.51}, {"member": "cell 5, site 113 (In3)", "note": "Its defect led to a lower form of the cell. A form of it settled lower while its hops were searched. One of its forms is shallow in r²SCAN.", "HSE06": 2.14, "DD-PBE0": 1.87, "HISS": 1.92, "HSE06, relaxed": 2.09}, {"member": "cell 6, site 100 (In2Zn)", "note": "r²SCAN found no trap at it."}, {"member": "cell 7, site 101 (In3)", "note": "A form of it settled lower while its hops were searched. One of its forms is shallow in r²SCAN."}]}, {"quantity": "the formation energy at charge +1, in eV"}, {"quantity": "the formation energy at charge −1, in eV"}, {"quantity": "the energy of filling the same site's vacancy from ½Cl₂, from charge +2 to +1, with electrons at the conduction edge, in eV", "methods_and_checks": ["Plane-wave PAW DFT in our DFT code, in periodic amorphous cells of about 72 metal atoms that a learned potential quenched and r²SCAN relaxed. r²SCAN found the structures, and the hybrids are single points there. DD-PBE0 has 1/ε∞ of exact exchange, and HISS is a double range-separated hybrid. Each site is an O that was chosen at random, apart from its cell's others. \"HSE06, relaxed\" is no single point, but has each structure converged again in HSE06. At each charge DFT relaxed starting structures about the site. Where a first round of those gave a form of the wanted sort, with an even number of electrons, a learned potential proposed more. The lowest form of that sort was taken, which needn't be the lowest in the cell. Where hops were searched, it then settled, step by step, into any lower minimum that it reaches with its charge kept, either over less than 0.2 eV or, if that minimum is no hop away, by a way no higher than its lowest hop. The film wasn't annealed about it. At +1 it's the ion Cl⁻ at the chosen O's site, or within 2.5 Å of it. At −1, r²SCAN searched for a form that traps two further electrons on metals, of which one lies within 4.2 Å of that site or of the ion. Where there is none, or the level (+1/−1) lies over the conduction edge, it's a shallow donor as far as this search shows, and any such trap is at most metastable. Its starts had the ion at or beside its site, so that form and level are for an ion that has had no time to diffuse away. Parting into a neutral vacancy and a distant ion is often lower, and is estimated apart, where both were calculated. That adds the vacancy's formation energy to that of the added ion that is its cell's lowest in r²SCAN, with no interaction or barrier. Charge 0 wasn't searched, since all three traps of one electron that we tested gave it to the band in a larger cell. A formation energy has the Fermi level at the same method's conduction edge, counts Cl from ½Cl₂ and O from ½O₂ at rest, and has Kumagai and Oba's correction for a charge's images. A level (q/q′) is the Fermi level at which those charges' lowest forms tie. Unless they say otherwise, levels are counted from the same method's conduction edge in the perfect cell, with its atoms at rest, so a positive one is in the band. The valence edge is that cell's highest filled level, and a level under it means that the holes would rather be in the band. Two charges' forms may lie at different places, and what is calculated from both then includes the energy of that move. A site that has no such form, as one that traps nothing, has no value. At 30 sites of ten such defects in three compositions, r²SCAN's search was repeated with up to twice the starts and other random shakes. Of their 55 forms, 51 kept their energy within 0.05 eV. The other four differed by 0.3 to 0.5 eV (20 to 35% of r²SCAN's mean gap), two each way, so a search can miss a lower form. The two that fell were among the five traps beside F or Cl, so the level (+1/−1) may well be too high, there by 0.15 eV. In cells four times as large, relaxed again in r²SCAN at the lower cutoff and with no new search, 55 formation energies moved by 0.13 eV, and 39 levels by 0.12 (root mean squares; both about 9% of that gap). Those of charged added O, of two holes and of two trapped electrons moved by up to 0.5. At the same structures, 16 r²SCAN levels differed in VASP by 0.04 eV, and 47 formation energies by 0.08 (root mean squares; 3 and 6% of that gap). At 15 sites this defect's formation energy at +1 was higher there, by 0.13 eV (9%) on average, for a reason that we haven't traced. From each method's conduction edge, 27 two-electron levels of added O, and of N, F or Cl in an O's place, lay on average 0.60 eV higher in r²SCAN than in the RPA with G₀W₀'s edge, and 0.42 higher in HSE06 (20 and 14% of G₀W₀'s gap). DD-PBE0's and HISS's differed from the RPA's by 2 and 4% of it (root mean squares). No energy or level of this defect in an amorphous film was compared with a measurement, so those and their trends with composition are unchecked. In crystals, the enthalpies of making ZnCl₂, GaCl₃ and InCl₃ from their metals' oxides and Cl₂, with O₂ given off, were compared with measured ones, at 298 K and with r²SCAN's harmonic modes. HSE06's were 0.06 eV off for each Cl (a root mean square; 25% of these small enthalpies), within our bar of 0.2 eV, r²SCAN's 28%, DD-PBE0's 24% and HISS's 9%. HSE06's changes between metals were off by 12% of the measured changes, within our bar of 50%. None has dispersion, which would lower these open crystals, so errors may cancel there. HSE06's gap of amorphous InGaZnO₄ is 21% under measured ones, and DD-PBE0's and HISS's are 8 to 9% over."], "members": [{"member": "cell 1, site 151 (In4Zn)", "r²SCAN": -1.46, "HSE06": -1.38, "DD-PBE0": -1.67, "HISS": -2.13, "HSE06, relaxed": -1.41}, {"member": "cell 3, site 164 (In2Zn)", "r²SCAN": -1.53, "HSE06": -1.4, "DD-PBE0": -1.69, "HISS": -2.05, "HSE06, relaxed": -1.38}, {"member": "cell 4, site 76 (In3)", "r²SCAN": -1.64, "HSE06": -1.72, "DD-PBE0": -2.01, "HISS": -2.67, "HSE06, relaxed": -1.75}, {"member": "cell 6, site 100 (In2Zn)", "r²SCAN": -0.98, "HSE06": -0.74, "DD-PBE0": -1.04, "HISS": -1.27, "HSE06, relaxed": -0.77}], "agreement": {"margin": 0.05, "all methods": {"on_each_member's_sign": {"agree": 4, "disagree": 0}, "on_each_pair's_order": {"agree": 5, "disagree": 1}}, "HSE06 against r²SCAN": {"on_each_member's_sign": {"agree": 4, "disagree": 0}, "on_each_pair's_order": {"agree": 5, "disagree": 0, "too_close_to_tell": 1}, "mean_difference": 0.0925, "mean_absolute_difference_as_percent_of_the_mean_size": 9.4, "mean_absolute_difference_in_changes_between_members_as_percent_of_their_mean_size": 49.3}, "DD-PBE0 against r²SCAN": {"on_each_member's_sign": {"agree": 4, "disagree": 0}, "on_each_pair's_order": {"agree": 5, "disagree": 0, "too_close_to_tell": 1}, "mean_difference": -0.2, "mean_absolute_difference_as_percent_of_the_mean_size": 14.3, "mean_absolute_difference_in_changes_between_members_as_percent_of_their_mean_size": 47.8}, "HISS against r²SCAN": {"on_each_member's_sign": {"agree": 4, "disagree": 0}, "on_each_pair's_order": {"agree": 5, "disagree": 1}, "mean_difference": -0.627, "mean_absolute_difference_as_percent_of_the_mean_size": 44.7, "mean_absolute_difference_in_changes_between_members_as_percent_of_their_mean_size": 115.6}, "HSE06, relaxed against r²SCAN": {"on_each_member's_sign": {"agree": 4, "disagree": 0}, "on_each_pair's_order": {"agree": 5, "disagree": 0, "too_close_to_tell": 1}, "mean_difference": 0.075, "mean_absolute_difference_as_percent_of_the_mean_size": 9.3, "mean_absolute_difference_in_changes_between_members_as_percent_of_their_mean_size": 51.7}}}, {"quantity": "the barrier of the lowest hop found at charge +1 (Cl moves to another place), in eV"}, {"quantity": "the Fermi level at which the ion at charge +1 would take two electrons and part into a neutral vacancy and a distant ion, from the conduction edge, in eV", "methods_and_checks": ["Plane-wave PAW DFT in our DFT code, in periodic amorphous cells of about 72 metal atoms that a learned potential quenched and r²SCAN relaxed. r²SCAN found the structures, and the hybrids are single points there. DD-PBE0 has 1/ε∞ of exact exchange, and HISS is a double range-separated hybrid. Each site is an O that was chosen at random, apart from its cell's others. \"HSE06, relaxed\" is no single point, but has each structure converged again in HSE06. At each charge DFT relaxed starting structures about the site. Where a first round of those gave a form of the wanted sort, with an even number of electrons, a learned potential proposed more. The lowest form of that sort was taken, which needn't be the lowest in the cell. Where hops were searched, it then settled, step by step, into any lower minimum that it reaches with its charge kept, either over less than 0.2 eV or, if that minimum is no hop away, by a way no higher than its lowest hop. The film wasn't annealed about it. At +1 it's the ion Cl⁻ at the chosen O's site, or within 2.5 Å of it. At −1, r²SCAN searched for a form that traps two further electrons on metals, of which one lies within 4.2 Å of that site or of the ion. Where there is none, or the level (+1/−1) lies over the conduction edge, it's a shallow donor as far as this search shows, and any such trap is at most metastable. Its starts had the ion at or beside its site, so that form and level are for an ion that has had no time to diffuse away. Parting into a neutral vacancy and a distant ion is often lower, and is estimated apart, where both were calculated. That adds the vacancy's formation energy to that of the added ion that is its cell's lowest in r²SCAN, with no interaction or barrier. Charge 0 wasn't searched, since all three traps of one electron that we tested gave it to the band in a larger cell. A formation energy has the Fermi level at the same method's conduction edge, counts Cl from ½Cl₂ and O from ½O₂ at rest, and has Kumagai and Oba's correction for a charge's images. A level (q/q′) is the Fermi level at which those charges' lowest forms tie. Unless they say otherwise, levels are counted from the same method's conduction edge in the perfect cell, with its atoms at rest, so a positive one is in the band. The valence edge is that cell's highest filled level, and a level under it means that the holes would rather be in the band. Two charges' forms may lie at different places, and what is calculated from both then includes the energy of that move. A site that has no such form, as one that traps nothing, has no value. At 30 sites of ten such defects in three compositions, r²SCAN's search was repeated with up to twice the starts and other random shakes. Of their 55 forms, 51 kept their energy within 0.05 eV. The other four differed by 0.3 to 0.5 eV (20 to 35% of r²SCAN's mean gap), two each way, so a search can miss a lower form. The two that fell were among the five traps beside F or Cl, so the level (+1/−1) may well be too high, there by 0.15 eV. In cells four times as large, relaxed again in r²SCAN at the lower cutoff and with no new search, 55 formation energies moved by 0.13 eV, and 39 levels by 0.12 (root mean squares; both about 9% of that gap). Those of charged added O, of two holes and of two trapped electrons moved by up to 0.5. At the same structures, 16 r²SCAN levels differed in VASP by 0.04 eV, and 47 formation energies by 0.08 (root mean squares; 3 and 6% of that gap). At 15 sites this defect's formation energy at +1 was higher there, by 0.13 eV (9%) on average, for a reason that we haven't traced. From each method's conduction edge, 27 two-electron levels of added O, and of N, F or Cl in an O's place, lay on average 0.60 eV higher in r²SCAN than in the RPA with G₀W₀'s edge, and 0.42 higher in HSE06 (20 and 14% of G₀W₀'s gap). DD-PBE0's and HISS's differed from the RPA's by 2 and 4% of it (root mean squares). No energy or level of this defect in an amorphous film was compared with a measurement, so those and their trends with composition are unchecked. In crystals, the enthalpies of making ZnCl₂, GaCl₃ and InCl₃ from their metals' oxides and Cl₂, with O₂ given off, were compared with measured ones, at 298 K and with r²SCAN's harmonic modes. HSE06's were 0.06 eV off for each Cl (a root mean square; 25% of these small enthalpies), within our bar of 0.2 eV, r²SCAN's 28%, DD-PBE0's 24% and HISS's 9%. HSE06's changes between metals were off by 12% of the measured changes, within our bar of 50%. None has dispersion, which would lower these open crystals, so errors may cancel there. HSE06's gap of amorphous InGaZnO₄ is 21% under measured ones, and DD-PBE0's and HISS's are 8 to 9% over."], "members": [{"member": "cell 3, site 164 (In2Zn)", "r²SCAN": 1.09, "HSE06": 0.88, "DD-PBE0": 0.6, "HISS": 0.48, "HSE06, relaxed": 0.82}, {"member": "cell 4, site 76 (In3)", "r²SCAN": 1.03, "HSE06": 0.9, "DD-PBE0": 0.62, "HISS": 0.66, "HSE06, relaxed": 0.85}, {"member": "cell 5, site 113 (In3)", "note": "Its defect led to a lower form of the cell. A form of it settled lower while its hops were searched. The bare vacancy is shallow in r²SCAN.", "r²SCAN": 1.26, "HSE06": 1.05, "DD-PBE0": 0.78, "HISS": 0.63, "HSE06, relaxed": 1.01}, {"member": "cell 6, site 100 (In2Zn)", "note": "The bare vacancy is shallow in r²SCAN.", "r²SCAN": 2.05, "HSE06": 1.96, "DD-PBE0": 1.69, "HISS": 1.76, "HSE06, relaxed": 1.91}], "agreement": {"margin": 0.05, "all methods": {"on_each_member's_sign": {"agree": 4, "disagree": 0}, "on_each_pair's_order": {"agree": 4, "disagree": 1, "too_close_to_tell": 1}}, "HSE06 against r²SCAN": {"on_each_member's_sign": {"agree": 4, "disagree": 0}, "on_each_pair's_order": {"agree": 5, "disagree": 0, "too_close_to_tell": 1}, "mean_difference": -0.16, "mean_absolute_difference_as_percent_of_the_mean_size": 11.8, "mean_absolute_difference_in_changes_between_members_as_percent_of_their_mean_size": 13.6}, "DD-PBE0 against r²SCAN": {"on_each_member's_sign": {"agree": 4, "disagree": 0}, "on_each_pair's_order": {"agree": 5, "disagree": 0, "too_close_to_tell": 1}, "mean_difference": -0.435, "mean_absolute_difference_as_percent_of_the_mean_size": 32.0, "mean_absolute_difference_in_changes_between_members_as_percent_of_their_mean_size": 14.2}, "HISS against r²SCAN": {"on_each_member's_sign": {"agree": 4, "disagree": 0}, "on_each_pair's_order": {"agree": 4, "disagree": 1, "too_close_to_tell": 1}, "mean_difference": -0.475, "mean_absolute_difference_as_percent_of_the_mean_size": 35.0, "mean_absolute_difference_in_changes_between_members_as_percent_of_their_mean_size": 39.0}, "HSE06, relaxed against r²SCAN": {"on_each_member's_sign": {"agree": 4, "disagree": 0}, "on_each_pair's_order": {"agree": 5, "disagree": 0, "too_close_to_tell": 1}, "mean_difference": -0.21, "mean_absolute_difference_as_percent_of_the_mean_size": 15.5, "mean_absolute_difference_in_changes_between_members_as_percent_of_their_mean_size": 14.2}}}, {"quantity": "the energy of filling the same site's vacancy from ½Cl₂, from charge 0 to +1, with electrons at the conduction edge, in eV", "methods_and_checks": ["Plane-wave PAW DFT in our DFT code, in periodic amorphous cells of about 72 metal atoms that a learned potential quenched and r²SCAN relaxed. r²SCAN found the structures, and the hybrids are single points there. DD-PBE0 has 1/ε∞ of exact exchange, and HISS is a double range-separated hybrid. Each site is an O that was chosen at random, apart from its cell's others. \"HSE06, relaxed\" is no single point, but has each structure converged again in HSE06. At each charge DFT relaxed starting structures about the site. Where a first round of those gave a form of the wanted sort, with an even number of electrons, a learned potential proposed more. The lowest form of that sort was taken, which needn't be the lowest in the cell. Where hops were searched, it then settled, step by step, into any lower minimum that it reaches with its charge kept, either over less than 0.2 eV or, if that minimum is no hop away, by a way no higher than its lowest hop. The film wasn't annealed about it. At +1 it's the ion Cl⁻ at the chosen O's site, or within 2.5 Å of it. At −1, r²SCAN searched for a form that traps two further electrons on metals, of which one lies within 4.2 Å of that site or of the ion. Where there is none, or the level (+1/−1) lies over the conduction edge, it's a shallow donor as far as this search shows, and any such trap is at most metastable. Its starts had the ion at or beside its site, so that form and level are for an ion that has had no time to diffuse away. Parting into a neutral vacancy and a distant ion is often lower, and is estimated apart, where both were calculated. That adds the vacancy's formation energy to that of the added ion that is its cell's lowest in r²SCAN, with no interaction or barrier. Charge 0 wasn't searched, since all three traps of one electron that we tested gave it to the band in a larger cell. A formation energy has the Fermi level at the same method's conduction edge, counts Cl from ½Cl₂ and O from ½O₂ at rest, and has Kumagai and Oba's correction for a charge's images. A level (q/q′) is the Fermi level at which those charges' lowest forms tie. Unless they say otherwise, levels are counted from the same method's conduction edge in the perfect cell, with its atoms at rest, so a positive one is in the band. The valence edge is that cell's highest filled level, and a level under it means that the holes would rather be in the band. Two charges' forms may lie at different places, and what is calculated from both then includes the energy of that move. A site that has no such form, as one that traps nothing, has no value. At 30 sites of ten such defects in three compositions, r²SCAN's search was repeated with up to twice the starts and other random shakes. Of their 55 forms, 51 kept their energy within 0.05 eV. The other four differed by 0.3 to 0.5 eV (20 to 35% of r²SCAN's mean gap), two each way, so a search can miss a lower form. The two that fell were among the five traps beside F or Cl, so the level (+1/−1) may well be too high, there by 0.15 eV. In cells four times as large, relaxed again in r²SCAN at the lower cutoff and with no new search, 55 formation energies moved by 0.13 eV, and 39 levels by 0.12 (root mean squares; both about 9% of that gap). Those of charged added O, of two holes and of two trapped electrons moved by up to 0.5. At the same structures, 16 r²SCAN levels differed in VASP by 0.04 eV, and 47 formation energies by 0.08 (root mean squares; 3 and 6% of that gap). At 15 sites this defect's formation energy at +1 was higher there, by 0.13 eV (9%) on average, for a reason that we haven't traced. From each method's conduction edge, 27 two-electron levels of added O, and of N, F or Cl in an O's place, lay on average 0.60 eV higher in r²SCAN than in the RPA with G₀W₀'s edge, and 0.42 higher in HSE06 (20 and 14% of G₀W₀'s gap). DD-PBE0's and HISS's differed from the RPA's by 2 and 4% of it (root mean squares). No energy or level of this defect in an amorphous film was compared with a measurement, so those and their trends with composition are unchecked. In crystals, the enthalpies of making ZnCl₂, GaCl₃ and InCl₃ from their metals' oxides and Cl₂, with O₂ given off, were compared with measured ones, at 298 K and with r²SCAN's harmonic modes. HSE06's were 0.06 eV off for each Cl (a root mean square; 25% of these small enthalpies), within our bar of 0.2 eV, r²SCAN's 28%, DD-PBE0's 24% and HISS's 9%. HSE06's changes between metals were off by 12% of the measured changes, within our bar of 50%. None has dispersion, which would lower these open crystals, so errors may cancel there. HSE06's gap of amorphous InGaZnO₄ is 21% under measured ones, and DD-PBE0's and HISS's are 8 to 9% over."], "members": [{"member": "cell 3, site 164 (In2Zn)", "r²SCAN": -3.28, "HSE06": -2.85, "DD-PBE0": -2.58, "HISS": -2.94, "HSE06, relaxed": -2.8}, {"member": "cell 4, site 76 (In3)", "r²SCAN": -2.69, "HSE06": -2.29, "DD-PBE0": -2.02, "HISS": -2.43, "HSE06, relaxed": -2.24}, {"member": "cell 6, site 100 (In2Zn)", "note": "The bare vacancy is shallow in r²SCAN.", "r²SCAN": -4.02, "HSE06": -3.75, "DD-PBE0": -3.48, "HISS": -4.06, "HSE06, relaxed": -3.69}], "agreement": {"margin": 0.05, "all methods": {"on_each_member's_sign": {"agree": 3, "disagree": 0}, "on_each_pair's_order": {"agree": 3, "disagree": 0}}, "HSE06 against r²SCAN": {"on_each_member's_sign": {"agree": 3, "disagree": 0}, "on_each_pair's_order": {"agree": 3, "disagree": 0}, "mean_difference": 0.367, "mean_absolute_difference_as_percent_of_the_mean_size": 11.0, "mean_absolute_difference_in_changes_between_members_as_percent_of_their_mean_size": 12.0}, "DD-PBE0 against r²SCAN": {"on_each_member's_sign": {"agree": 3, "disagree": 0}, "on_each_pair's_order": {"agree": 3, "disagree": 0}, "mean_difference": 0.637, "mean_absolute_difference_as_percent_of_the_mean_size": 19.1, "mean_absolute_difference_in_changes_between_members_as_percent_of_their_mean_size": 12.0}, "HISS against r²SCAN": {"on_each_member's_sign": {"agree": 3, "disagree": 0}, "on_each_pair's_order": {"agree": 3, "disagree": 0}, "mean_difference": 0.187, "mean_absolute_difference_as_percent_of_the_mean_size": 6.4, "mean_absolute_difference_in_changes_between_members_as_percent_of_their_mean_size": 28.6}, "HSE06, relaxed against r²SCAN": {"on_each_member's_sign": {"agree": 3, "disagree": 0}, "on_each_pair's_order": {"agree": 3, "disagree": 0}, "mean_difference": 0.42, "mean_absolute_difference_as_percent_of_the_mean_size": 12.6, "mean_absolute_difference_in_changes_between_members_as_percent_of_their_mean_size": 11.3}}}]}